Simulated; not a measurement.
{"formula": "NaBeF3", "space_group": "C2/c", "property": "relaxed structure and formation energy", "method": {"name": "r²SCAN", "program": "dft", "known_error": "On oxides and halides in our tests, it missed measured formation enthalpies by 0.07 eV per atom and volumes by 1% on average. Its competing phases and elements may have used any of our builds. Put on one zero, their energies agreed within 0.13 meV per atom in nine of ten, but about one magnetic run in fifty ended in another state."}, "notes": ["A learned potential took the relaxation's first steps, and DFT finished it. No distortion of lower symmetry was looked for, except any that an order of spins or orbitals brings, so the crystal may be unstable against one.", "The hull is built from a list of measured and predicted phases of these elements, in the same method. Most of those were relaxed by a learned potential and then loosely by DFT, which in a few left the potential's cell as it was.", "A label such as Na1 counts that element's sites, in the structure's order.", "The formation energy is relative to bcc Na, hcp Be and F₂ molecules.", "The gap of a halide in r²SCAN is typically 25 to 35% too narrow, by our tests."], "structure": {"cell": {"a": 9.666, "b": 9.353, "c": 4.978, "beta": 100.91}, "sites": [["Na", "4e", 0, 0.098, 0.25], ["Na", "4e", 0, 0.6984, 0.25], ["Be", "8f", 0.2095, 0.4128, 0.2731], ["F", "8f", 0.1309, 0.0948, 0.6706], ["F", "8f", 0.1344, 0.2781, 0.1672], ["F", "8f", 0.1572, 0.4644, 0.5466]], "relaxed_in": "r²SCAN", "before_relaxation": {"source": "a guess, made by putting other elements into another crystal's structure, and relaxing or resizing it with learned potentials", "space_group": "C2/c", "cell": {"a": 9.646, "b": 9.464, "c": 4.938, "beta": 100.4}, "sites": [["Na", "4e", 0, 0.0991, 0.25], ["Na", "4e", 0, 0.7004, 0.25], ["Be", "8f", 0.2093, 0.4132, 0.2746], ["F", "8f", 0.1307, 0.0941, 0.6722], ["F", "8f", 0.1341, 0.2801, 0.1688], ["F", "8f", 0.1571, 0.4635, 0.5518]]}}, "values": {"formation_energy_eV_per_atom": -3.33, "energy_above_hull_meV_per_atom": 0, "cohesive_energy_eV_per_atom": 4.83, "band_gap_eV": 8.11, "gap_is_direct": false, "least_direct_gap_eV": 8.12, "density_g_per_cm3": 2.68, "volume_Å3_per_atom": 11.05, "magnetic_order": "none", "dimensions_of_bonding": 3, "is_polar": false, "nearest_neighbours_Å": {"Be–F": 1.5, "Na–F": 2.21}, "neighbours": {"Na1": "6 F (2 at 2.21, 2 at 2.23 and 2 at 2.28 Å) [NaF₆ octahedron, angles 75 to 102°]", "Na2": "8 F (6 at 2.24 to 2.50 and 2 at 2.90 Å) [2 more F at 3.40 Å]", "Be": "4 F at 1.50 to 1.62 Å [BeF₄ tetrahedron, angles 106 to 116°]", "F1": "1 Be at 1.52 Å and 3 Na (1 at 2.23, 1 at 2.28 and 1 at 2.38 Å)", "F2": "1 Be at 1.50 Å and 2 Na at 2.21 and 2.24 Å", "F3": "2 Be at 1.61 and 1.62 Å (134° apart) and 2 Na at 2.50 and 2.90 Å"}, "shortest_distances_of_other_pairs_Å": {"Be–Be": 2.98, "Na–Na": 3.09, "Na–Be": 3.16}, "lowest_mixture_of_other_formulas": [{"formula": "Na2BeF4", "space_group": "Pnma", "share_of_atoms": 0.7, "formation_energy_eV_per_atom": -3.252, "structure_is_from": "the Materials Project"}, {"formula": "BeF2", "space_group": "P3_121", "share_of_atoms": 0.3, "formation_energy_eV_per_atom": -3.503, "structure_is_from": "the Materials Project"}], "energy_above_that_mixture_meV_per_atom": -3}, "notes_on_the_results": {"notes": ["Through its 6 F, Na1 shares edges with 5 Na, and corners with 6 Be. Through its 8 F, Na2 shares edges with 5 Na and 4 Be, and corners with 4 Be. Through its 4 F, Be shares edges with 2 Na, and corners with 5 Na and 2 Be (Be–F–Be 134°).", "Another structure of this formula, one built by analogy with a form of NaMgF₃, in space group P4/mbm, lies 174 meV per atom above the crystal.", "The relaxed crystal is itself among the listed phases, one built by analogy with a form of AgBeF₃.", "No moments survive from a start with parallel spins.", "The band gap is indirect, from the zone-boundary point k = (1, 0, 0) to Γ. The least direct gap lies at Γ. Here k is in the reciprocal axes of the conventional cell."]}, "run_times": {"relaxation_and_ground_state": ["The learned potential PET-MAD, first guess at the structure, which DFT may not use (20 atoms): 23 s on 4 vCPUs (AMD EPYC).", "r²SCAN single point (20 atoms, 40 k-points, spin-polarised): 14 s on 4 vCPUs (Intel Xeon).", "r²SCAN single point (20 atoms, 196 k-points): 6 s on 16 vCPUs (AMD EPYC).", "r²SCAN relaxation (20 atoms, 40 k-points, 7 steps): 4 s on 16 vCPUs (AMD EPYC).", "r²SCAN single point with band energies (20 atoms, 40 k-points, bands at 97 k-points): 7 s on 16 vCPUs (AMD EPYC).", "r²SCAN single point with band energies (20 atoms, 40 k-points, bands at 10 k-points): 10 s on 4 vCPUs (Intel Xeon).", "Together these used 7.7 vCPU-minutes."]}}